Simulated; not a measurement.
{"material": "amorphous SiO₂/largely crystalline HfO₂ with an oxide layer of W, at 10.9×10¹⁴ cations/cm²", "family": "thinner and thicker dipole layers between amorphous silica and largely crystalline hafnia", "design": {"dopant": "W", "codopant": null, "share": 50, "cations": 12}, "added_cations_1e14_per_cm2": {"W": 10.88}, "method": "Learned potentials made this structure. NEP89 quenched the two films, and PET-MAD relaxed them, and then, with every mass set to 25 u, melted the middle of the stack at 5000 K, held it at 3200 K for 4.5 ps, cooled it to 1400 K in 9 ps and then to 100 K, and relaxed it. r²SCAN at 500 eV (PAW, Γ point, dipole correction) then relaxed it for up to 12 steps, towards 0.12 eV/Å. Atoms tagged 0 stayed where the potentials put them, and those tagged 2 moved as one body. The undoped stacks' and crystalline oxides' values were calculated beforehand in the DFT code, with the same PAW files. A threshold shift is the vacuum step of a blank, which is the same stack with a layer of HfO₂, less this stack's. Each film's order is measured by the strongest Bragg peak of its outermost 12 cations, which is 1 in a perfect crystal. With only that many atoms, even a glass has a sizeable peak by chance. They are mostly atoms that are held during the melt, so either film can be less ordered nearer the layer. A cell counts only if a chain of bonds to oxygen joins the silica to the hafnia. By our own rule, a bond is within 1.25 times the sum of two covalent radii, or 3.1 Å for Ag, Cd, Hg, Tl, Pb, Bi and Po. This test wasn't applied to the blank's cells, or to those of the check against measurements. The blank's layer has as many cations as this one. What HSE06 adds to the blank is taken from a blank with eight.", "check_against_measurements": "At this dose the method failed its check. With La, Al and Y, mean shifts from the blank were 0.37 V off, where predicting no shift gives 0.29, though the three came out in the measured order. From the stack with no layer, which wasn't the check's zero, they were 0.20 V off. The measured values were interpolated or scaled from other doses, and the other elements and quantities are unchecked at this one. No measured shift was compared for W.", "limits": "There is no silicon channel, gate metal or fixed charge, and the layer was put at the interface by hand. The potentials have no explicit long-range electrostatics. PET-MAD's energies favour large dipoles more than r²SCAN's do, so it probably exaggerates differences between layers. The slab's free faces can set its gap. The melt's height is fixed by an assumed volume for each oxide, which the added thickness mostly repeats.", "zero_of_the_shifts": "The blank only adds HfO₂ to HfO₂, which should shift nothing, yet its vacuum step lies 0.41 ± 0.05 V from that of the stack with no layer, for an unknown cause. So the zero of these shifts is unsure by about that much, and those from the blank were mostly more negative than the measured ones. This layer's mean shift is negative from the blank and positive from the stack with no layer, so the calculation doesn't show which way it moves a threshold.", "threshold_shift_of_all_cells_V": {"mean": -0.392, "standard_error": 0.086, "cells": 108, "mean_from_the_stack_with_no_layer": 0.01}, "r2SCAN": {"vacuum_step_hafnia_less_silica_eV": -0.515, "slab_gap_eV": 1.784, "highest_filled_state_shares": {"O": 0.94, "Si": 0.0, "Hf": 0.06, "W": 0.0}, "lowest_empty_state_shares": {"O": 0.37, "Si": 0.02, "Hf": 0.0, "W": 0.61}, "threshold_shift_V": -0.721, "largest_force_left_eV_per_angstrom": 0.291, "dopants": {"W": {"effective_coordination_number": 4.44, "oxygen_bond_angstrom": 1.838, "share_of_its_oxygens_on_Si": 0.08, "share_of_its_oxygens_on_Hf": 0.67}}, "strongest_Bragg_peak_of_the_outermost": {"Hf": 1.0, "Si": 0.44}, "fewest_bonds_to_cut_to_part_the_films": 2, "Si_O_Si_bridges": 46, "oxygens_on_one_Si": 4, "O_O_bonds": 0}, "structure_from_the_learned_potentials": {"cell_angstrom": [10.5, 10.5, 33.0], "elements": "O Si O O Si Si O O O O O Si O Si O Si O O Si O O O O Si Si O Si O Si O Si O O O Si Si O O Si O O O Si O Si O Si Si Si O O O Si Si O O O Si O O O O O O O Si O O O O O O O O O Hf Hf O O O O O O O O Hf O O O O O O O Hf O O O O O O Hf Hf O O O O Hf O Hf Hf O O O Hf Hf O O O O Hf O O O Hf O Hf O O O Hf Hf Hf O Hf O Hf O Hf Hf Hf Hf O O Hf O W O O O O O O W W O O O O O W O O O W W O O O O W O O W O O W O O O O W O O O O O W W O O O O", "tags": "100000110010011000101101101111001010101110010001001100001110001000001010212211122222122112221212211112211111122111121221112122222222221111221111111111111111111111111111111111111111111111111111", "positions_angstrom": [[8.569, 9.705, 9.712], [5.124, 1.172, 6.264], [5.323, 3.706, 8.602], [8.865, 1.651, 5.967], [7.66, 2.62, 6.486], [10.136, 1.412, 6.937], [7.598, 0.341, 11.824], [3.708, 0.395, 10.361], [8.237, 4.099, 6.234], [4.528, 6.225, 8.608], [0.429, 8.372, 12.34], [8.641, 9.618, 8.094], [7.549, 8.554, 5.242], [3.512, 0.838, 11.895], [3.218, 2.42, 11.862], [0.167, 6.698, 8.628], [8.772, 8.165, 7.392], [3.753, 8.69, 9.069], [2.837, 9.953, 9.411], [9.89, 0.076, 7.816], [9.975, 4.253, 10.15], [5.001, 0.627, 12.52], [0.75, 8.021, 7.832], [9.853, 7.408, 11.616], [1.038, 9.756, 11.756], [2.434, 0.303, 8.128], [6.882, 7.198, 11.154], [7.266, 5.56, 11.164], [2.303, 3.363, 10.931], [3.209, 4.277, 9.948], [5.025, 7.752, 8.653], [9.002, 6.321, 5.424], [6.091, 1.865, 10.35], [10.246, 2.674, 7.966], [8.889, 0.346, 10.841], [6.013, 2.256, 8.799], [10.219, 0.184, 11.733], [3.163, 4.462, 7.205], [10.273, 2.762, 9.569], [1.325, 4.193, 11.939], [8.286, 7.874, 11.64], [3.552, 1.296, 5.884], [1.809, 5.321, 6.903], [2.288, 10.462, 12.547], [9.44, 5.14, 6.452], [1.423, 5.681, 8.456], [2.34, 0.419, 6.518], [10.262, 4.53, 11.742], [8.935, 7.883, 5.784], [7.305, 10.165, 7.37], [1.535, 9.48, 10.239], [3.41, 8.499, 20.56], [4.047, 4.688, 8.597], [1.264, 8.144, 6.283], [5.156, 1.198, 7.902], [0.493, 4.634, 6.182], [6.272, 7.762, 9.748], [6.314, 1.306, 11.86], [9.125, 1.782, 10.145], [9.471, 5.82, 7.93], [0.996, 1.225, 6.112], [10.416, 8.448, 5.379], [9.988, 5.989, 12.339], [2.024, 6.709, 6.036], [6.22, 2.295, 5.774], [6.49, 9.203, 6.321], [7.465, 2.416, 8.09], [5.609, 8.139, 7.177], [10.259, 7.188, 10.073], [2.268, 9.375, 5.996], [1.286, 2.4, 10.065], [5.518, 10.246, 5.587], [4.386, 5.006, 27.708], [9.88, 4.798, 23.913], [6.871, 10.255, 25.94], [8.346, 3.255, 27.327], [3.881, 6.401, 23.764], [1.963, 0.359, 20.235], [3.388, 1.883, 22.802], [1.621, 3.252, 25.941], [4.388, 8.504, 27.704], [6.868, 3.256, 25.944], [9.593, 3.264, 25.74], [4.389, 1.505, 27.705], [7.901, 8.672, 24.035], [5.756, 5.006, 26.234], [4.346, 10.257, 25.747], [0.246, 5.542, 19.014], [8.036, 5.314, 20.343], [1.621, 6.752, 25.943], [1.946, 1.5, 27.755], [9.641, 1.507, 27.693], [5.525, 1.439, 24.143], [0.507, 5.002, 26.226], [4.575, 6.174, 21.887], [7.2, 8.506, 27.755], [1.946, 5.0, 27.756], [8.588, 1.686, 23.925], [2.174, 7.106, 23.141], [8.728, 3.156, 21.945], [9.543, 6.627, 20.267], [0.51, 8.501, 26.224], [4.342, 6.757, 25.749], [1.852, 3.0, 19.164], [4.973, 8.485, 23.961], [8.074, 10.176, 21.7], [2.133, 1.224, 18.208], [0.615, 1.82, 23.975], [4.767, 7.96, 19.004], [0.511, 1.501, 26.223], [7.201, 1.504, 27.754], [3.903, 10.114, 18.673], [1.305, 9.907, 17.976], [9.085, 10.215, 23.639], [1.675, 1.178, 22.136], [1.946, 8.503, 27.755], [5.786, 8.125, 17.256], [6.87, 6.755, 25.945], [1.623, 10.252, 25.938], [3.888, 4.229, 18.882], [6.134, 7.041, 20.126], [3.181, 1.741, 16.57], [9.639, 5.007, 27.7], [4.672, 3.321, 23.588], [9.641, 8.503, 27.695], [8.347, 6.753, 27.328], [4.341, 3.26, 25.749], [9.594, 6.756, 25.739], [7.199, 5.005, 27.758], [3.092, 3.251, 27.333], [8.347, 10.253, 27.325], [5.758, 1.504, 26.233], [9.597, 10.256, 25.739], [3.093, 10.251, 27.331], [0.019, 8.536, 24.16], [7.553, 3.332, 20.271], [2.468, 9.931, 23.044], [8.828, 7.005, 23.785], [3.093, 6.751, 27.333], [5.759, 8.505, 26.233], [4.376, 10.321, 23.565], [7.313, 6.277, 22.647], [5.553, 5.075, 24.236], [1.088, 8.481, 22.434], [7.422, 5.153, 14.072], [7.992, 9.969, 19.945], [5.914, 0.87, 17.615], [9.827, 4.221, 16.782], [6.697, 2.586, 12.786], [7.251, 5.78, 16.814], [4.634, 6.054, 18.058], [3.133, 4.572, 23.638], [5.721, 6.454, 16.535], [6.458, 2.274, 16.772], [4.729, 5.194, 15.289], [2.602, 5.063, 20.282], [7.538, 3.094, 18.217], [0.751, 8.095, 20.286], [6.721, 1.401, 20.149], [3.701, 3.34, 15.796], [2.784, 7.775, 18.224], [9.649, 7.564, 22.074], [0.053, 10.361, 22.261], [5.047, 0.65, 19.799], [7.252, 4.332, 12.602], [8.932, 0.569, 18.981], [5.699, 4.421, 19.83], [5.237, 3.562, 17.381], [9.035, 3.69, 12.43], [9.761, 3.042, 23.4], [0.111, 5.338, 21.474], [6.17, 3.81, 22.034], [6.186, 5.676, 21.363], [5.462, 2.451, 15.232], [0.406, 1.773, 17.301], [9.441, 2.783, 17.563], [5.284, 4.75, 12.616], [6.223, 9.548, 19.456], [2.864, 4.335, 17.068], [0.706, 2.976, 21.763], [2.053, 8.943, 19.354], [5.673, 7.376, 14.853], [9.676, 3.229, 19.421], [2.766, 3.477, 14.387], [8.674, 8.367, 19.544], [3.215, 6.674, 13.343], [0.929, 4.334, 20.21], [4.843, 6.274, 13.567], [8.222, 1.992, 16.21], [5.709, 7.355, 12.257], [4.738, 0.136, 21.441], [4.135, 2.16, 19.42]]}, "structure_after_r2SCAN": {"cell_angstrom": [10.5, 10.5, 33.0], "elements": "O Si O O Si Si O O O O O Si O Si O Si O O Si O O O O Si Si O Si O Si O Si O O O Si Si O O Si O O O Si O Si O Si Si Si O O O Si Si O O O Si O O O O O O O Si O O O O O O O O O Hf Hf O O O O O O O O Hf O O O O O O O Hf O O O O O O Hf Hf O O O O Hf O Hf Hf O O O Hf Hf O O O O Hf O O O Hf O Hf O O O Hf Hf Hf O Hf O Hf O Hf Hf Hf Hf O O Hf O W O O O O O O W W O O O O O W O O O W W O O O O W O O W O O W O O O O W O O O O O W W O O O O", "tags": "100000110010011000101101101111001010101110010001001100001110001000001010212211122222122112221212211112211111122111121221112122222222221111221111111111111111111111111111111111111111111111111111", "positions_angstrom": [[8.524, 9.735, 9.712], [5.124, 1.172, 6.264], [5.323, 3.706, 8.602], [8.865, 1.651, 5.967], [7.66, 2.62, 6.486], [10.136, 1.412, 6.937], [7.592, 0.45, 11.864], [3.678, 0.435, 10.365], [8.237, 4.099, 6.234], [4.528, 6.225, 8.608], [0.446, 8.359, 12.334], [8.641, 9.618, 8.094], [7.549, 8.554, 5.242], [3.487, 0.865, 11.905], [3.162, 2.447, 11.914], [0.167, 6.698, 8.628], [8.772, 8.165, 7.392], [3.753, 8.69, 9.069], [2.838, 9.958, 9.417], [9.89, 0.076, 7.816], [9.932, 4.256, 10.137], [4.978, 0.662, 12.52], [0.75, 8.021, 7.832], [9.852, 7.417, 11.612], [1.029, 9.752, 11.752], [2.434, 0.303, 8.128], [6.865, 7.288, 11.21], [7.162, 5.65, 11.353], [2.263, 3.38, 10.944], [3.201, 4.276, 9.959], [5.025, 7.752, 8.653], [9.002, 6.321, 5.424], [6.079, 1.885, 10.353], [10.246, 2.674, 7.966], [8.86, 0.366, 10.852], [6.013, 2.256, 8.799], [10.195, 0.157, 11.724], [3.163, 4.462, 7.205], [10.26, 2.768, 9.568], [1.242, 4.176, 11.943], [8.304, 7.937, 11.627], [3.552, 1.296, 5.884], [1.809, 5.321, 6.903], [2.271, 10.467, 12.541], [9.44, 5.14, 6.452], [1.423, 5.681, 8.456], [2.34, 0.419, 6.518], [10.171, 4.521, 11.74], [8.935, 7.883, 5.784], [7.305, 10.165, 7.37], [1.532, 9.484, 10.236], [3.798, 9.675, 20.907], [4.047, 4.688, 8.597], [1.264, 8.144, 6.283], [5.156, 1.198, 7.902], [0.493, 4.634, 6.182], [6.254, 7.761, 9.768], [6.283, 1.384, 11.886], [9.122, 1.784, 10.139], [9.471, 5.82, 7.93], [0.996, 1.225, 6.112], [10.416, 8.448, 5.379], [9.944, 5.995, 12.323], [2.024, 6.709, 6.036], [6.22, 2.295, 5.774], [6.49, 9.203, 6.321], [7.465, 2.416, 8.09], [5.609, 8.139, 7.177], [10.253, 7.193, 10.066], [2.268, 9.375, 5.996], [1.274, 2.41, 10.061], [5.518, 10.246, 5.587], [4.266, 6.253, 28.232], [9.675, 5.956, 24.259], [6.751, 11.502, 26.464], [8.226, 4.502, 27.851], [3.983, 7.697, 24.216], [2.194, 1.365, 20.803], [3.32, 3.093, 23.312], [1.501, 4.499, 26.465], [4.268, 9.751, 28.228], [6.748, 4.503, 26.469], [9.473, 4.51, 26.264], [4.269, 2.752, 28.229], [7.866, 9.943, 24.443], [5.636, 6.253, 26.759], [4.226, 11.504, 26.272], [0.405, 6.711, 19.421], [8.179, 6.55, 20.825], [1.501, 7.999, 26.468], [1.826, 2.747, 28.279], [9.521, 2.754, 28.217], [5.452, 2.689, 24.67], [0.387, 6.249, 26.75], [4.69, 7.541, 22.305], [7.08, 9.753, 28.28], [1.826, 6.246, 28.28], [8.482, 2.933, 24.305], [2.222, 8.389, 23.756], [8.641, 4.307, 22.243], [9.735, 7.798, 20.768], [0.39, 9.748, 26.748], [4.222, 8.004, 26.273], [1.648, 3.782, 19.947], [4.981, 9.746, 24.499], [8.07, 11.431, 22.142], [2.252, 2.305, 18.732], [0.487, 2.974, 24.458], [4.987, 9.16, 19.208], [0.391, 2.748, 26.748], [7.081, 2.751, 28.279], [4.055, 11.356, 19.053], [1.429, 11.006, 18.582], [9.072, 11.478, 24.139], [1.65, 2.361, 22.594], [1.826, 9.75, 28.279], [5.897, 9.284, 17.346], [6.75, 8.002, 26.469], [1.503, 11.499, 26.462], [4.233, 5.442, 19.147], [6.158, 8.123, 20.366], [3.263, 2.595, 16.954], [9.519, 6.254, 28.225], [4.593, 4.581, 24.081], [9.521, 9.75, 28.22], [8.227, 8.0, 27.852], [4.221, 4.507, 26.274], [9.474, 8.003, 26.263], [7.079, 6.252, 28.282], [2.972, 4.498, 27.858], [8.227, 11.5, 27.849], [5.638, 2.751, 26.757], [9.477, 11.502, 26.263], [2.973, 11.498, 27.855], [-0.064, 9.769, 24.684], [7.785, 4.564, 20.43], [2.45, 11.15, 23.547], [8.745, 8.246, 24.286], [2.973, 7.998, 27.858], [5.639, 9.752, 26.757], [4.341, 11.58, 24.104], [7.297, 7.497, 23.073], [5.527, 6.316, 24.757], [1.065, 9.679, 23.027], [7.626, 5.089, 14.307], [8.102, 11.154, 20.405], [6.244, 1.864, 17.771], [10.077, 5.352, 16.96], [6.526, 2.702, 12.824], [7.328, 6.955, 16.736], [4.802, 7.176, 18.177], [3.149, 5.879, 23.978], [5.779, 7.636, 16.595], [6.666, 3.308, 16.973], [4.748, 6.103, 15.612], [2.79, 6.03, 20.485], [7.697, 4.252, 18.377], [1.021, 9.171, 20.89], [6.729, 2.702, 20.452], [3.778, 4.167, 16.206], [2.984, 8.937, 18.659], [9.71, 8.635, 22.597], [0.033, 11.527, 22.715], [5.111, 1.854, 20.301], [7.169, 4.438, 12.813], [9.029, 1.815, 19.505], [5.973, 5.567, 20.128], [5.374, 4.497, 17.678], [8.901, 3.733, 12.4], [9.68, 4.225, 23.724], [0.379, 6.495, 21.892], [5.91, 5.141, 22.472], [6.232, 6.852, 21.776], [5.521, 3.39, 15.512], [0.57, 2.915, 17.718], [9.615, 3.956, 17.782], [5.322, 5.138, 13.07], [6.329, 10.777, 19.856], [2.957, 5.15, 17.536], [0.599, 4.117, 22.27], [2.294, 10.042, 19.918], [5.555, 8.228, 14.815], [9.733, 4.514, 19.641], [2.842, 4.33, 14.791], [8.863, 9.57, 20.077], [3.208, 7.1, 13.35], [1.051, 5.45, 20.567], [4.814, 6.779, 13.765], [8.455, 3.086, 16.444], [5.748, 7.619, 12.325], [4.869, 1.427, 21.975], [4.17, 3.342, 19.808]]}, "notes_on_the_results": {"note": "This is one small cell. Its step scatters from cell to cell by 0.6 to 1.2 V, depending on the layer, so only the mean of many is a prediction. A state's shares are as the DFT code divides it among the atoms, and another division would give other shares. In 25 of the 108 cells in the mean, cutting 3 bonds or fewer would part the two films. The other 83 have a mean shift of −0.36 ± 0.10 V."}, "run_times": ["melt and quench of 2 cells with the learned potential PET-MAD, 64 runs (192 atoms): 2,823 to 6,207 s each on 4 vCPUs (AMD EPYC, Intel Xeon).", "r²SCAN relaxation, 128 runs (192 atoms): 179 to 1,510 s each on 16 vCPUs (AMD EPYC, Intel Xeon).", "HSE06 single point, 4 runs (192 atoms): 663 to 1,367 s each on 16 vCPUs (AMD EPYC, Intel Xeon)."]}